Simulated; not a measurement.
{"material": "P6₃/mmc TaS₂(0001) on Fm-3m VN(100)", "family": "joints between two conductors", "design": {"substrate": "VN", "film": "TaS2", "fit": 1}, "method": "One abrupt interface between two stoichiometric slabs in vacuum, at 0 K, with the film strained to the substrate. Indices are on the axes of each space group's standard setting. Each crystal was relaxed beforehand in r²SCAN+rVV10 in VASP. The learned potential PET-MAD ranked its faces and endings, and with D3 chose the arrangement, and but for magnetic metals and some other magnets set the film's thinning and inner displacements and each slab's far face, which DFT holds as they are. r²SCAN+rVV10 in our DFT code (PAW, 480 eV, dipole correction) relaxed up to 6 Å on each side of the interface, and the same atoms of each slab alone, for up to three pairs of endings. The values are those of the pair with the highest work of separation less the cost of its two cuts, which is the potential's less what the bare slabs gain in DFT.", "check_against_measurements": {"summary": "The works were compared with published values for 30 pairs. The 6 pairs of solid elements, whose values rest on estimated surface energies, were 0.27 J/m² off (root mean square), but the 24 of a metal on a carbide, nitride or boride, mostly measured as liquid drops and then raised by 28% (the median by which the solid metals' calculated surface energies exceed their liquids' measured surface tensions), were 1.3 J/m² too high on average, and their differences hardly beat predicting none (1.15 against 1.26 J/m²). The work functions of 41 faces, nearly all of elements, were 0.31 eV off, and 0.11 eV too low on average. Works between other compounds, and the distance, are unchecked. About a fifth of the library was added after this comparison: most of its magnets, ordered alloys and semimetals, every crystal of over 24 atoms, and those with Pr, Nd or a noble gas.", "properties": {"work of separation": {"bar": "missed, with an error in a change of 1.18 J/m², against a bar of 0.45 and 1.44 for predicting no change", "least_change_taken_as_resolved": "1.45 J/m²"}, "contact potential": {"bar": "missed, with an error in a change of 0.41 eV, against a bar of 0.30 and 0.82 for predicting no change", "least_change_taken_as_resolved": "0.45 eV"}}}, "warnings": ["VN is taken to have no magnetic order, and so has no spin here, whether or not r²SCAN would give it a moment.", "Nothing tests how far the two crystals would react in time, or whether this interface could be grown. Other faces, endings or oxygen contents can give very different values."], "substrate": {"formula": "VN", "space_group": "Fm-3m", "lattice_lengths_A": [4.099, 4.099, 4.099], "face": "(100)", "cells_in_the_ending": 1, "outer_planes_before_relaxing": "VN, VN at 2.0 Å", "on_the_relaxed_bare_face": "each element's outermost atom lies at a depth of 0.0 Å for N and 0.3 Å for V", "bare_work_function_eV": 3.74}, "film": {"formula": "TaS2", "space_group": "P6_3/mmc", "lattice_lengths_A": [3.322, 3.322, 12.152], "face": "(0001)", "cells_in_the_ending": 1, "outer_planes_before_relaxing": "S, Ta at 1.6 Å", "on_the_relaxed_bare_face": "each element's outermost atom lies at a depth of 0.0 Å for S and 1.6 Å for Ta", "note": "The lattice lengths are the unstrained crystal's, and the bare levels the strained film's.", "bare_work_function_eV": 6.13}, "fit": "7 cells of TaS₂(0001) on 8 of VN(100), with [1-100] along [011], in 67.2 Å² and 138 atoms; the film is strained by +0.8% and −0.3% in the plane and −0.2% along its normal", "values": {"work_of_separation_J_per_m2": 1.43, "shortest_distance_across_A": 2.52, "contact_potential_eV": 2.39}, "standard_errors": {}, "definitions": {"work_of_separation_J_per_m2": "The energy to part the interface into two relaxed slabs, with the film still strained.", "shortest_distance_across_A": "The shortest distance between an atom of the substrate and one of the film.", "contact_potential_eV": "The film's work function less the substrate's, on the bare faces that join."}, "search": ["the learned potential PET-MAD, with D3's dispersion, relaxed 32 placings, and has a work of separation of 1.69 J/m² for this one", "VN ends, before relaxing and in one cell of its face, in VN, VN at 2.0 Å", "TaS₂ ends, before relaxing and in one cell of its face, in S, Ta at 1.6 Å"], "other_endings": [], "bonding": "shortest distance across 2.52 Å (S–V, the film's atom first); contacts within 1.17 times their covalent radii and 0.7 Å of both atoms' shortest: S–V 10.4 per nm² at 2.52–2.79 Å", "structure": {"cell_A": [[-5.797, 0.0, 0.0], [-2.899, -11.595, 0.0], [0.0, 0.0, 35.84]], "symbols": "V N V N V N V N V N V N V N V N V N V N V N V N V N V N V N V N V N V N V N V N V N V N V N V N V N V N V N V N V N V N V N V N V N V N V N V N V N V N V N V N V N V N V N V N V N V N V N V N S Ta S S Ta S S Ta S S Ta S S Ta S S Ta S S Ta S S Ta S S Ta S S Ta S S Ta S S Ta S S Ta S S Ta S", "substrate_atoms": 96, "positions_from_the_learned_potential_A": [[-4.35, -7.25, 7.19], [-5.79, -5.79, 6.94], [-5.8, -8.7, 8.99], [-4.34, -7.25, 9.1], [-4.35, -7.25, 11.14], [-5.8, -8.7, 11.14], [-5.66, -8.75, 13.11], [-4.17, -7.3, 13.19], [-4.12, -7.37, 15.33], [-5.67, -8.69, 15.21], [-5.58, -8.52, 17.21], [-4.16, -7.28, 17.3], [-4.35, -4.35, 7.19], [-5.79, -2.9, 6.94], [-5.8, -5.8, 8.99], [-4.34, -4.35, 9.1], [-4.35, -4.35, 11.14], [-5.8, -5.8, 11.14], [-5.49, -5.84, 13.06], [-4.26, -4.31, 13.2], [-4.33, -4.3, 15.34], [-5.58, -5.85, 15.21], [-5.7, -5.55, 17.24], [-4.19, -4.36, 17.29], [-4.35, -1.45, 7.19], [-8.69, -11.59, 6.94], [-5.8, -2.9, 8.99], [-4.34, -1.45, 9.1], [-4.35, -1.45, 11.14], [-5.8, -2.9, 11.14], [-5.69, -2.77, 13.09], [-4.18, -1.46, 13.19], [-4.16, -1.44, 15.3], [-5.72, -2.86, 15.19], [-5.61, -2.87, 17.1], [-4.23, -1.46, 17.34], [-7.25, -7.25, 7.19], [-2.89, -5.79, 6.94], [-2.9, -8.7, 8.99], [-7.24, -7.25, 9.1], [-7.25, -7.25, 11.14], [-2.9, -8.7, 11.14], [-2.56, -8.7, 13.05], [-7.08, -7.2, 13.18], [-7.06, -7.14, 15.33], [-2.66, -8.68, 15.19], [-2.79, -8.94, 17.22], [-7.05, -7.25, 17.3], [-1.45, -4.35, 7.19], [-2.89, -2.9, 6.94], [-2.9, -5.8, 8.99], [-1.45, -4.35, 9.1], [-1.45, -4.35, 11.14], [-2.9, -5.8, 11.14], [-2.77, -5.73, 13.1], [-1.26, -4.38, 13.18], [-1.26, -4.49, 15.29], [-2.78, -5.8, 15.21], [-2.7, -6.03, 17.22], [-1.35, -4.31, 17.24], [-1.45, -1.45, 7.19], [-5.79, -11.59, 6.94], [-2.9, -2.9, 8.99], [-1.45, -1.45, 9.1], [-1.45, -1.45, 11.14], [-2.9, -2.9, 11.14], [-2.73, -3.05, 13.07], [-1.39, -1.48, 13.19], [-1.56, -1.46, 15.3], [-2.78, -2.97, 15.19], [-2.87, -2.88, 17.22], [-1.34, -1.46, 17.19], [-4.35, -10.14, 7.19], [-5.79, -8.69, 6.94], [-2.9, -0.0, 8.99], [-4.34, -10.15, 9.1], [-4.35, -10.15, 11.14], [-2.9, 0.0, 11.14], [-5.56, -11.54, 13.07], [-4.16, -10.13, 13.18], [-4.16, -10.0, 15.29], [-5.66, -11.53, 15.19], [-2.86, -0.05, 17.22], [-4.24, -10.2, 17.22], [-7.25, -10.14, 7.19], [-2.89, -8.69, 6.94], [-5.8, -0.0, 8.99], [-7.24, -10.15, 9.1], [-7.25, -10.15, 11.14], [0.0, 0.0, 11.14], [-5.7, -0.12, 13.09], [-7.12, -10.22, 13.18], [-7.19, -10.23, 15.32], [-5.72, -0.04, 15.18], [-5.6, -0.03, 17.09], [-7.08, -10.16, 17.28], [-3.74, -1.48, 28.9], [-1.81, -1.48, 27.34], [-3.74, -1.48, 25.8], [-2.8, -3.14, 22.85], [-1.83, -1.48, 21.34], [-2.79, -3.1, 19.74], [-0.84, -3.14, 28.9], [-4.71, -3.14, 27.34], [-0.84, -3.14, 25.8], [-5.67, -4.8, 22.84], [-4.72, -3.15, 21.3], [-5.7, -4.88, 19.75], [-6.64, -6.45, 28.9], [-4.71, -6.45, 27.34], [-6.63, -6.45, 25.8], [-5.67, -8.12, 22.85], [-4.7, -6.48, 21.32], [-5.68, -8.18, 19.75], [-3.74, -4.79, 28.9], [-1.81, -4.79, 27.34], [-3.74, -4.79, 25.8], [-2.77, -6.44, 22.85], [-1.81, -4.78, 21.32], [-2.78, -6.37, 19.75], [-6.64, -9.76, 28.9], [-4.71, -9.76, 27.34], [-6.63, -9.76, 25.8], [-5.7, -11.42, 22.85], [-4.71, -9.78, 21.32], [-5.68, -11.45, 19.74], [-3.74, -8.11, 28.9], [-7.61, -8.11, 27.34], [-3.74, -8.11, 25.8], [-2.77, -9.76, 22.84], [-7.6, -8.08, 21.31], [-2.8, -9.68, 19.75], [-3.74, -11.42, 28.9], [-7.61, -11.42, 27.34], [-3.74, -11.42, 25.8], [-5.67, -1.48, 22.85], [-7.62, -11.41, 21.3], [-5.73, -1.49, 19.8]], "relaxed_positions_A": [[-4.35, -7.25, 7.19], [-5.79, -5.79, 6.94], [-5.8, -8.7, 8.99], [-4.34, -7.25, 9.1], [-4.35, -7.25, 11.14], [-5.8, -8.7, 11.14], [-5.88, -8.74, 13.12], [-4.31, -7.28, 13.19], [-4.22, -7.4, 15.35], [-5.8, -8.69, 15.22], [-5.84, -8.48, 17.25], [-4.39, -7.27, 17.34], [-4.35, -4.35, 7.19], [-5.79, -2.9, 6.94], [-5.8, -5.8, 8.99], [-4.34, -4.35, 9.1], [-4.35, -4.35, 11.14], [-5.8, -5.8, 11.14], [-5.67, -5.81, 13.08], [-4.45, -4.3, 13.19], [-4.49, -4.36, 15.35], [-5.7, -5.85, 15.22], [-5.89, -5.57, 17.26], [-4.37, -4.31, 17.27], [-4.35, -1.45, 7.19], [-8.69, -11.59, 6.94], [-5.8, -2.9, 8.99], [-4.34, -1.45, 9.1], [-4.35, -1.45, 11.14], [-5.8, -2.9, 11.14], [-5.89, -2.69, 13.11], [-4.31, -1.46, 13.18], [-4.29, -1.45, 15.3], [-5.85, -2.85, 15.22], [-5.8, -2.69, 17.18], [-4.31, -1.44, 17.3], [-7.25, -7.25, 7.19], [-2.89, -5.79, 6.94], [-2.9, -8.7, 8.99], [-7.24, -7.25, 9.1], [-7.25, -7.25, 11.14], [-2.9, -8.7, 11.14], [-2.71, -8.69, 13.08], [-7.22, -7.18, 13.2], [-7.13, -7.08, 15.36], [-2.8, -8.64, 15.2], [-2.98, -8.94, 17.23], [-7.29, -7.25, 17.35], [-1.45, -4.35, 7.19], [-2.89, -2.9, 6.94], [-2.9, -5.8, 8.99], [-1.45, -4.35, 9.1], [-1.45, -4.35, 11.14], [-2.9, -5.8, 11.14], [-2.96, -5.68, 13.12], [-1.42, -4.35, 13.2], [-1.38, -4.44, 15.33], [-2.91, -5.79, 15.23], [-2.94, -6.04, 17.27], [-1.5, -4.3, 17.31], [-1.45, -1.45, 7.19], [-5.79, -11.59, 6.94], [-2.9, -2.9, 8.99], [-1.45, -1.45, 9.1], [-1.45, -1.45, 11.14], [-2.9, -2.9, 11.14], [-2.97, -3.07, 13.09], [-1.6, -1.46, 13.2], [-1.68, -1.46, 15.32], [-2.94, -2.99, 15.2], [-2.88, -2.96, 17.24], [-1.5, -1.45, 17.31], [-4.35, -10.14, 7.19], [-5.79, -8.69, 6.94], [-2.9, -0.0, 8.99], [-4.34, -10.15, 9.1], [-4.35, -10.15, 11.14], [-2.9, 0.0, 11.14], [-5.78, -11.49, 13.1], [-4.31, -10.12, 13.18], [-4.26, -10.05, 15.31], [-5.83, -11.51, 15.19], [-2.88, -0.03, 17.23], [-4.42, -10.19, 17.27], [-7.25, -10.14, 7.19], [-2.89, -8.69, 6.94], [-5.8, -0.0, 8.99], [-7.24, -10.15, 9.1], [-7.25, -10.15, 11.14], [0.0, 0.0, 11.14], [-5.86, -0.19, 13.13], [-7.28, -10.22, 13.17], [-7.37, -10.13, 15.31], [-5.85, -0.05, 15.19], [-5.79, -0.09, 17.12], [-7.25, -10.18, 17.24], [-3.91, -1.55, 28.9], [-1.98, -1.55, 27.34], [-3.91, -1.55, 25.79], [-2.95, -3.19, 22.84], [-1.94, -1.55, 21.32], [-2.93, -3.18, 19.77], [-1.01, -3.2, 28.9], [-4.88, -3.21, 27.34], [-1.01, -3.2, 25.79], [-5.82, -4.88, 22.86], [-4.88, -3.23, 21.32], [-5.84, -4.96, 19.77], [-6.81, -6.52, 28.9], [-4.88, -6.52, 27.34], [-6.81, -6.52, 25.79], [-5.84, -8.21, 22.85], [-4.87, -6.55, 21.34], [-5.85, -8.24, 19.78], [-3.91, -4.86, 28.9], [-1.98, -4.86, 27.34], [-3.91, -4.86, 25.79], [-2.93, -6.5, 22.86], [-1.95, -4.84, 21.34], [-2.95, -6.43, 19.78], [-6.81, -9.83, 28.9], [-4.88, -9.83, 27.34], [-6.81, -9.83, 25.79], [-5.87, -11.49, 22.81], [-4.85, -9.85, 21.32], [-5.82, -11.51, 19.75], [-3.91, -8.17, 28.9], [-7.78, -8.18, 27.34], [-3.91, -8.17, 25.79], [-2.92, -9.83, 22.83], [-7.77, -8.15, 21.33], [-2.95, -9.73, 19.74], [-3.91, -11.49, 28.9], [-7.78, -11.49, 27.34], [-3.91, -11.49, 25.79], [-5.81, -1.55, 22.84], [-7.79, -11.49, 21.27], [-5.85, -1.61, 19.76]], "largest_force_eV_per_A": 0.076}, "run_times": ["structure search with the learned potential PET-MAD and D3 (138 atoms): 306 s on 16 vCPUs (AMD EPYC).", "r²SCAN+rVV10 relaxation of a slab in our DFT code, 4 runs (42 to 138 atoms): 30 to 907 s each on 16 vCPUs (AMD EPYC, Intel Xeon).", "r²SCAN+rVV10 single point of a slab in our DFT code, 3 runs (42 to 138 atoms): 58 to 267 s each on 16 vCPUs (AMD EPYC, Intel Xeon)."]}